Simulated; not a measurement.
{"formula": "Y2Hf2O7", "space_group": "Fd-3m", "property": "large polarons", "method": {"name": "r²SCAN, by Fröhlich's model and Feynman's solution of it, from the band masses, the Born charges and the vibrations at Γ", "program": "dft", "known_error": "In our tests on six simple semiconductors and halides, the electrons' coupling lay within 20% of the value that follows from measurements in five (listed by Devreese, arXiv:cond-mat/0004497) and was half of it in CuCl (whose measured phonon we took from memory), and holes, edges of d or f bands and compounds of Pb, Bi or Po weren't tested."}, "notes": ["Spin–orbit coupling is left out. Where an edge is made of the levels of Hf, other than s levels, it can change that carrier's mass severalfold, and the other values change with the mass.", "Masses are in electron masses, at the polar phonons' energy from each band edge, and α is the Fröhlich coupling. The model leaves out short-range forces, which can trap a carrier whatever its α.", "The remaining notes are on the crystal's structure and ground state.", "The gap in r²SCAN is typically 20 to 30% too narrow, by our tests."], "values": {"electron_frohlich_coupling": 2.56, "electron_polaron_binding_meV": 177, "electron_polaron_mass_m_e": 1.2, "hole_frohlich_coupling": null, "hole_polaron_binding_meV": null, "hole_polaron_mass_m_e": null, "mean_longitudinal_polar_phonon_meV": 67}, "structure": {"origin_choice": 2, "cell": {"a": 10.457}, "sites": [["Y", "16c", 0, 0, 0], ["Hf", "16d", 0.5, 0.5, 0.5], ["O", "8a", 0.125, 0.125, 0.125], ["O", "48f", 0.4117, 0.125, 0.125]], "relaxed_in": "r²SCAN", "starting_structure": "a calculated one from the Materials Project"}, "ground_state": {"method": "r²SCAN", "program": "dft", "energy_above_hull_meV_per_atom": 34, "magnetic_order": "none"}, "notes_on_the_results": {"notes": ["ε∞ is 4.20 and ε₀ is 35.9, and 1/ε∞ − 1/ε₀, as a mean over directions, is 0.210. The longitudinal polar modes that screen most lie between 25 and 85 meV. One mean stands for them only roughly.", "Electrons, at Γ: the conductivity mass is 0.69, and α uses ⟨√m⟩² = 0.69. Summed over the polar modes, α is 2.56, and with a mean phonon of 67 meV the length √(ħ/2mω) is 9.1 Å. The polaron is bound by 177 meV, and its mass is 1.2.", "Holes, at Γ: the conductivity mass is 1.3, and α uses ⟨√m⟩² = 1.2, over 3 bands. Summed over the polar modes, α is 3.40, and with a mean phonon of 67 meV the length √(ħ/2mω) is 6.8 Å. The polaron is bound by 238 meV, and its mass is 2.8. The bands' mixing, which is left out, would make the polaron heavier. By direction and band, the masses run from about 0.33 to 3.0 or more, so one mass stands for them only roughly. None of these numbers for the holes counts as a value, since in r²SCAN another valley at X, or a flat stretch of the band, lies within 0.05 eV of their edge, and the model leaves that out."]}, "run_times": {"this_property": ["r²SCAN DFPT Γ-point phonons, permittivity and Born charges with their ground state (22 atoms, 3×3×3 k-mesh, further k-points of its own for the field's response): 45 s on 16 vCPUs (AMD EPYC).", "r²SCAN single point with band energies (22 atoms, 3×3×3 k-mesh, bands at 49 k-points): 9 s on 16 vCPUs (AMD EPYC).", "r²SCAN single point with band energies, 3 runs (22 atoms, 3×3×3 k-mesh, bands at 3 k-points): 7 to 9 s each on 4 vCPUs (AMD EPYC), summing to 23 s.", "Together these used 16 vCPU-minutes."]}}